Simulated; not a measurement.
{"formula": "Cs3Pu4Br12", "space_group": "Im-3", "property": "electric field gradients and quadrupole couplings", "method": {"name": "r²SCAN+U (U = 1 eV on Pu)", "program": "dft", "known_error": "In our tests on 74 crystals, none a known magnet or with a U, 83 quadrupole couplings lay typically 10% from the measured ones, but small ones can be far off, and in four salts with nearly degenerate d orbitals Fe's Mössbauer splittings were mostly 1.6 to 3 times too large."}, "notes": ["The gradients are for atoms at rest. Vzz is the tensor's principal value of largest size. A coupling is the size of eQVzz/h, for the isotope's tabulated quadrupole moment Q (Stone, IAEA, INDC(NDS)-0833, 2021).", "Spin–orbit coupling is left out, which can move the gradients at and beside Pu. In our tests it moved some heavy elements' by next to nothing, and Bi's in Bi₂Se₃ by over half.", "The remaining notes are on the crystal's structure and ground state.", "In our tests, r²SCAN+U put plutonium's dihalides, Pu₂Cl₅ and Pu₂Br₅ 40 to 110 meV per atom below mixtures of the metal and the trihalide. That is doubtful, since a study of the phase diagram of Pu and PuCl₃ found no lower chloride (Los Alamos report LADC-5728).", "The ground state's moments on plutonium are the spins alone, without the orbital moments that spin–orbit coupling brings. The real moments on plutonium, and their order, may be quite different, and in many such metals they vanish.", "r²SCAN+U can choose the wrong magnetic order, or give one to a crystal that really has none."], "caution": "Some of these results are doubtful; see the notes after them.", "structure": {"cell": {"a": 11.773}, "sites": [["Cs", "6b", 0, 0.5, 0.5], ["Pu", "8c", 0.25, 0.25, 0.25], ["Br", "24g", 0, 0.2326, 0.2845]], "relaxed_in": "r²SCAN+U (U = 1 eV on Pu)", "starting_structure": "a calculated one from the Alexandria database"}, "values": {"sites": {"Cs": {"Vzz_1e21_V_per_m2": 3.56, "asymmetry": 0.96, "isotope": "133Cs", "quadrupole_coupling_size_MHz": 0.296, "highest_NQR_line_MHz": 0.057}, "Pu": {"Vzz_1e21_V_per_m2": null}, "Br": {"Vzz_1e21_V_per_m2": 9.99, "asymmetry": 0.15, "Vzz_axis": "along ⟨100⟩ (towards a neighbouring Pu)", "isotope": "79Br", "quadrupole_coupling_size_MHz": 74.5, "highest_NQR_line_MHz": 37.4}}}, "ground_state": {"method": "r²SCAN+U", "program": "dft", "energy_above_hull_meV_per_atom": 2, "magnetic_order": "ferromagnetic"}, "notes_on_the_results": {"notes": ["In 10²¹ V/m², Vzz comes out as +8.86 (asymmetry 0.42) at Pu. That isn't given as a value, since the f shell may be partly filled, and this calculation can't be relied on for which of its orbitals are filled.", "By Löwdin's projections, Br's p orbital along the axis of Vzz holds 1.73 electrons, and the two across it 1.83 each on average. These counts move charge from anions to cations, so they compare only between sites with like neighbours, and to about 0.03 electron. In our tests an imbalance of under 0.2 electron followed the gradient poorly.", "At Cs, a coarser mesh of k-points may change the gradient by up to a quarter, or by 0.04 × 10²¹ V/m² where it is small.", "The gradients are those of the magnetic state, whose order, uneven filling of the orbitals or slight distortion can give a site a gradient or an asymmetry that the structure's symmetry forbids. Where it makes a site's atoms differ, the largest is given. Vzz runs from +9.15 to +9.99 at Br and from +8.55 to +8.86 at Pu. An NQR line leaves out the hyperfine field of that order, which would split it.", "Where the asymmetry is near 1, Vzz's sign and axis say little.", "The remaining notes are on the crystal's structure and ground state.", "The lowest calculated mixture of competing phases rests on the fitted energy of Pu, with which that metal's compounds can be off by 1 eV for each of its atoms. Alloys and other metal-rich compounds of Pu are left out in r²SCAN+U, and one of them might lower the mixture.", "The electrons with a U may settle in several states, and this is the lowest that a search found in this cell.", "The crystal comes out as a metal with its U, which suits insulators: a U favours moments, and an order of charges or orbitals that would open a gap can be missed.", "Spin–orbit coupling takes the ground state's density of states at the Fermi level from 0.67 to 0.85 per eV per atom. So large a change may come from a sharp peak, and is then unreliable."]}, "run_times": {"this_property": ["r²SCAN+U single point with electric field gradients, 2 runs (19 atoms, spin-polarised): 2.7 min (105 k-points) and 5.0 min (256 k-points) on 16 vCPUs (Intel Xeon).", "r²SCAN+U single point (19 atoms, 108 k-points, spin-polarised): 63 s on 16 vCPUs (AMD EPYC).", "Together these used 2.3 vCPU-hours."]}}